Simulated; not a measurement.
{"formula": "Ta14V", "space_group": "P4_2/mnm", "property": "relaxed structure and formation energy", "method": {"name": "r²SCAN", "program": "dft", "known_error": "On alloys and other crystals with few anions or none in our tests, it missed measured formation enthalpies by 0.05 eV per atom and volumes by 1.5% on average. Its competing phases and elements may have used any of our builds. Put on one zero, their energies agreed within 0.13 meV per atom in nine of ten, but about one magnetic run in fifty ended in another state."}, "notes": ["A learned potential took the relaxation's first steps, and DFT finished it. No distortion of lower symmetry was looked for, except any that an order of spins or orbitals brings, so the crystal may be unstable against one.", "The values with spin–orbit coupling rest on a further run, with no atom moved. All the others leave it out.", "The hull is built from a list of measured and predicted phases of these elements, in the same method. Most of those were relaxed by a learned potential and then loosely by DFT, which in a few left the potential's cell as it was.", "In our tests the cohesive energies of 22 transition metals missed by 0.4 eV per atom on average, and a compound carries its elements' errors in proportion.", "The states at the Fermi level are averaged over about 0.1 eV.", "A label such as Ta1 counts that element's sites, in the structure's order.", "The formation energy is relative to bcc Ta and bcc V.", "Our list of phases has no other structure of this formula, so none was compared."], "structure": {"cell": {"a": 10.128, "c": 5.288}, "sites": [["Ta", "4f", 0.3965, 0.3965, 0], ["Ta", "8i", 0.0669, 0.7427, 0], ["Ta", "8i", 0.1285, 0.4651, 0], ["Ta", "8j", 0.1789, 0.1789, 0.2509], ["V", "2a", 0, 0, 0]], "relaxed_in": "r²SCAN", "before_relaxation": {"source": "a calculated one from the Open Quantum Materials Database", "space_group": "P4_2/mnm", "cell": {"a": 10.145, "c": 5.318}, "sites": [["Ta", "4f", 0.3971, 0.3971, 0], ["Ta", "8i", 0.066, 0.7433, 0], ["Ta", "8i", 0.1292, 0.4653, 0], ["Ta", "8j", 0.1799, 0.1799, 0.2509], ["V", "2a", 0, 0, 0]]}}, "values": {"formation_energy_eV_per_atom": -0.015, "energy_above_hull_meV_per_atom": 7, "cohesive_energy_eV_per_atom": 7.75, "band_gap_eV": 0.0, "states_at_fermi_level_per_eV_per_atom": 0.74, "unenhanced_sommerfeld_coefficient_mJ_per_K2_per_mol_of_atoms": 1.74, "density_g_per_cm3": 15.82, "volume_Å3_per_atom": 18.08, "magnetic_order": "none", "formation_energy_with_spin_orbit_eV_per_atom": -0.019, "band_gap_with_spin_orbit_eV": 0.0, "states_at_fermi_level_with_spin_orbit_per_eV_per_atom": 0.74, "dimensions_of_bonding": 3, "is_polar": false, "nearest_neighbours_Å": {"Ta–Ta": 2.63, "Ta–V": 2.69}, "neighbours": {"Ta1": "13 Ta at 2.80 to 3.39 Å and 2 V at 3.03 Å", "Ta2": "1 V at 2.69 Å and 11 Ta at 2.73 to 3.09 Å [icosahedron]", "Ta3": "14 Ta at 2.70 to 3.26 Å", "Ta4": "13 Ta at 2.63 to 3.39 Å and 1 V at 2.89 Å", "V": "12 Ta (4 at 2.69, 4 at 2.89 and 4 at 3.03 Å) [icosahedron]"}, "lowest_mixture_of_other_formulas": [{"formula": "Ta", "space_group": "P-42_1m", "share_of_atoms": 0.9, "formation_energy_eV_per_atom": -0.01, "lies_below_the_elements_reference": true, "structure_is_from": "the Materials Project"}, {"formula": "TaV2", "space_group": "P6_3/mmc", "share_of_atoms": 0.1, "formation_energy_eV_per_atom": -0.136, "structure_is_by_analogy": true}], "energy_above_that_mixture_meV_per_atom": 7}, "notes_on_the_results": {"notes": ["The TaV₂ in the mixture lies 15 meV per atom below a measured form, which is in space group Fd-3m (COD 1527465).", "No lower state came from starting with parallel or opposed spins."]}, "run_times": {"relaxation_and_ground_state": ["The learned potential PET-OMat, first guess at the structure, which DFT may not use (30 atoms): 10 s on 4 vCPUs (AMD EPYC).", "r²SCAN single point, 3 runs (30 atoms): from 34 s (64 k-points, light settings) to 53 s (24 k-points, spin-polarised) on 4 vCPUs (Intel Xeon), summing to 2.1 min.", "r²SCAN single point, 7 runs: from 17 s (30 atoms, 72 k-points, spin-polarised, light settings) to 60 s (60 atoms, 36 k-points, spin-polarised, light settings) on 16 vCPUs, summing to 4.1 min.", "r²SCAN relaxation (30 atoms, 72 k-points, 5 steps): 23 s on 16 vCPUs (Intel Xeon).", "r²SCAN single point with band energies (30 atoms, 80 k-points, bands at 72 k-points): 40 s on 16 vCPUs (Intel Xeon).", "r²SCAN single point with density of states (30 atoms, 32 k-points, 256-point k-mesh for the density of states): 15 s on 16 vCPUs (AMD EPYC).", "r²SCAN+SOC single point with density of states (30 atoms, 32 k-points, 256-point k-mesh for the density of states): 54 s on 16 vCPUs (AMD EPYC).", "Together these used 1.8 vCPU-hours."]}}